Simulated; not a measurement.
{"formula": "Ca2LaCu2Al7", "space_group": "R-3m", "property": "plasma frequency and Fermi velocity", "method": {"name": "r²SCAN", "program": "The DFT code and BoltzTraP2 26.3.1", "known_error": "In our tests on 28 metals, its plasma frequencies missed the measured ones by 13% in the median and were mostly too high, most of all in the magnets Fe and FeSn, at 1.7 and 2.6 times the measured."}, "notes": ["BoltzTraP2 interpolated the bands from 663 irreducible k-points. The sums over the Fermi surface are at 300 K, without spin–orbit coupling. The plasma frequency is Drude's, unscreened. All electrons are taken to have one mean free path λ, which isn't calculated. Correlations that make electrons heavier are left out."], "values": {"plasma_frequency_eV": 3.95, "rms_fermi_velocity_1e5_m_per_s": 5.5, "resistivity_times_mean_free_path_1e-16_ohm_m2": 18.4, "lowest_plasma_frequency_eV": 3.19, "highest_plasma_frequency_eV": 4.28, "resistivity_times_mean_free_path_along_best_axis_1e-16_ohm_m2": 15.6, "resistivity_times_mean_free_path_along_worst_axis_1e-16_ohm_m2": 28.3}, "structure": {"cell": {"a": 5.576, "c": 25.867}, "sites": [["Ca", "6c", 0, 0, 0.1428], ["La", "3a", 0, 0, 0], ["Cu", "6c", 0, 0, 0.3353], ["Al", "3b", 0, 0, 0.5], ["Al", "18h", 0.1645, 0.8355, 0.2557]], "relaxed_in": "r²SCAN", "starting_structure": "a calculated one from the Open Quantum Materials Database"}, "ground_state": {"method": "r²SCAN", "program": "dft", "energy_above_hull_meV_per_atom": 7, "magnetic_order": "none"}, "notes_on_the_results": {"notes": ["The plasma frequency is 4.28 eV in the ab plane and 3.19 along c, with a root mean square of 3.95. On their own k-mesh, these sums have 0.38 states per eV and atom at the Fermi level.", "The resistivity times λ is 15.6 × 10⁻¹⁶ Ω m² in the ab plane and 28.3 along c, with a harmonic mean of 18.4."]}, "run_times": {"this_property": ["r²SCAN single point with band energies (12 atoms, 196 k-points, bands at 42 k-points): 19 s on 4 vCPUs (AMD EPYC).", "r²SCAN single point with band energies, 6 runs (12 atoms, 196 k-points): from 13 s (bands at 98 k-points) to 25 s (bands at 320 k-points) on 16 vCPUs (AMD EPYC), summing to 1.8 min.", "BoltzTraP2, band interpolation and Boltzmann transport, 4 runs (12 atoms, 6 bands): from 6 s (42 irreducible k-points) to 8 s (663 irreducible k-points) on 4 vCPUs (AMD EPYC), summing to 28 s.", "Together these used 32 vCPU-minutes."]}}